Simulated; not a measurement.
{"formula": "Cu3PO4", "space_group": "P-3m1", "property": "shifts of the vibrations at Γ with pressure", "method": {"name": "harmonic modes at Γ, from force constants by perturbation theory in r²SCAN, in cells with 2% less and more volume, with the shape and atoms relaxed", "program": "The DFT code, with our own scripts for the modes and their slopes", "known_error": "In our tests on 14 insulators without moments, half of 62 measured slopes, all under 10 cm⁻¹ per GPa, were met within 0.4, and nine in ten within 1.1."}, "notes": ["A Grüneisen parameter is −d ln ν/d ln V, and a slope is that times the frequency over the bulk modulus, both at zero pressure and 0 K.", "Under 50 cm⁻¹ neither a Grüneisen parameter nor a slope counts as a value, since a small error in the forces can change them much.", "In our tests, two codes' Grüneisen parameters differed by up to 0.15 for lines above 170 cm⁻¹, and mostly by up to 0.4 for those from 90 to 150, and none under 90 was compared. For a line near 90 cm⁻¹ that pressure softens fast, they were −5.9 and −4.4.", "Polar modes are taken at their transverse frequencies.", "The remaining notes are on the crystal's structure and ground state.", "r²SCAN binds monovalent Cu in oxides too weakly against divalent Cu and the metal, by about 0.1 eV for each Cu atom in our test against measurement. So it makes Cu₂O unstable against CuO and Cu, though the real one is stable.", "r²SCAN puts Cu's and Ag's filled d levels too high, so such a compound's gap is typically 0.8 to 1.5 eV too narrow, and can close."], "caution": "Some of these results are doubtful; see the notes after them.", "structure": {"cell": {"a": 6.308, "c": 5.272}, "sites": [["Cu", "6i", 0.1332, 0.8668, 0.2343], ["P", "2d", "1/3", "2/3", 0.8076], ["O", "2d", "1/3", "2/3", 0.0991], ["O", "6i", 0.2018, 0.7982, 0.6999]], "relaxed_in": "r²SCAN", "starting_structure": "a calculated one from the Open Quantum Materials Database"}, "values": {"highest_mode_slope_cm-1_per_GPa": 0.5, "highest_mode_gruneisen_parameter": 0.03, "least_gruneisen_parameter_of_modes_from_50_cm-1": -2.6, "modes": [{"frequency_cm-1": 6, "symmetry": "Eg", "allowed_in": "Raman", "gruneisen_parameter": null, "slope_cm-1_per_GPa": null, "kinetic_energy_and_motion": "Cu 87%"}, {"frequency_cm-1": 67, "symmetry": "Eu", "allowed_in": "infrared", "gruneisen_parameter": 4.8, "slope_cm-1_per_GPa": 5.7, "kinetic_energy_and_motion": "Cu 96%"}, {"frequency_cm-1": 71, "symmetry": "Eg", "allowed_in": "Raman", "gruneisen_parameter": 3.0, "slope_cm-1_per_GPa": 3.8, "kinetic_energy_and_motion": "Cu 95%"}, {"frequency_cm-1": 78, "symmetry": "A1g", "allowed_in": "Raman", "gruneisen_parameter": 4.5, "slope_cm-1_per_GPa": 6.2, "kinetic_energy_and_motion": "Cu 89%"}, {"frequency_cm-1": 79, "symmetry": "A2g", "allowed_in": "neither Raman nor infrared", "gruneisen_parameter": -2.6, "slope_cm-1_per_GPa": -3.7, "kinetic_energy_and_motion": "Cu 70%, O 30%"}, {"frequency_cm-1": 89, "symmetry": "Eu", "allowed_in": "infrared", "gruneisen_parameter": 2.9, "slope_cm-1_per_GPa": 4.6, "kinetic_energy_and_motion": "Cu 57%, O 33%; stretches Cu–O"}, {"frequency_cm-1": 92, "symmetry": "A1u", "allowed_in": "neither Raman nor infrared", "gruneisen_parameter": 0.7, "slope_cm-1_per_GPa": 1.1, "kinetic_energy_and_motion": "Cu 74%, O 26%"}, {"frequency_cm-1": 101, "symmetry": "Eg", "allowed_in": "Raman", "gruneisen_parameter": -0.3, "slope_cm-1_per_GPa": -0.5, "kinetic_energy_and_motion": "Cu 70%, O 28%"}, {"frequency_cm-1": 103, "symmetry": "A2u", "allowed_in": "infrared", "gruneisen_parameter": -1.1, "slope_cm-1_per_GPa": -2.0, "kinetic_energy_and_motion": "O 44%, Cu 37%, P 20%; shifts PO₄ groups"}, {"frequency_cm-1": 145, "symmetry": "Eu", "allowed_in": "infrared", "gruneisen_parameter": 1.1, "slope_cm-1_per_GPa": 2.8, "kinetic_energy_and_motion": "O 53%, Cu 46%"}, {"frequency_cm-1": 149, "symmetry": "A1g", "allowed_in": "Raman", "gruneisen_parameter": 2.1, "slope_cm-1_per_GPa": 5.5, "kinetic_energy_and_motion": "O 51%, P 27%, Cu 21%; shifts PO₄ groups"}, {"frequency_cm-1": 151, "symmetry": "Eg", "allowed_in": "Raman", "gruneisen_parameter": 1.2, "slope_cm-1_per_GPa": 3.2, "kinetic_energy_and_motion": "O 75%"}, {"frequency_cm-1": 191, "symmetry": "A1g", "allowed_in": "Raman", "gruneisen_parameter": 0.74, "slope_cm-1_per_GPa": 2.5, "kinetic_energy_and_motion": "Cu 89%"}, {"frequency_cm-1": 191, "symmetry": "A2u", "allowed_in": "infrared", "gruneisen_parameter": 0.34, "slope_cm-1_per_GPa": 1.1, "kinetic_energy_and_motion": "Cu 97%"}, {"frequency_cm-1": 333, "symmetry": "A2g", "allowed_in": "neither Raman nor infrared", "gruneisen_parameter": -1.01, "slope_cm-1_per_GPa": -6.0, "kinetic_energy_and_motion": "O 70%, Cu 30%; turns PO₄ groups"}, {"frequency_cm-1": 358, "symmetry": "A1u", "allowed_in": "neither Raman nor infrared", "gruneisen_parameter": -0.15, "slope_cm-1_per_GPa": -1.0, "kinetic_energy_and_motion": "O 74%, Cu 26%; turns PO₄ groups"}, {"frequency_cm-1": 363, "symmetry": "Eu", "allowed_in": "infrared", "gruneisen_parameter": -0.01, "slope_cm-1_per_GPa": -0.1, "kinetic_energy_and_motion": "O 61%, Cu 33%; stretches Cu–O"}, {"frequency_cm-1": 364, "symmetry": "Eg", "allowed_in": "Raman", "gruneisen_parameter": -0.13, "slope_cm-1_per_GPa": -0.9, "kinetic_energy_and_motion": "O 49%, Cu 35%, P 16%; stretches Cu–O"}, {"frequency_cm-1": 394, "symmetry": "Eg", "allowed_in": "Raman", "gruneisen_parameter": 0.37, "slope_cm-1_per_GPa": 2.6, "kinetic_energy_and_motion": "O 98%; bends PO₄ groups"}, {"frequency_cm-1": 414, "symmetry": "Eu", "allowed_in": "infrared", "gruneisen_parameter": -0.01, "slope_cm-1_per_GPa": -0.1, "kinetic_energy_and_motion": "O 98%; bends PO₄ groups"}, {"frequency_cm-1": 532, "symmetry": "A2u", "allowed_in": "infrared", "gruneisen_parameter": 0.17, "slope_cm-1_per_GPa": 1.6, "kinetic_energy_and_motion": "O 73%, P 27%; bends PO₄ groups"}, {"frequency_cm-1": 541, "symmetry": "A1g", "allowed_in": "Raman", "gruneisen_parameter": 0.18, "slope_cm-1_per_GPa": 1.8, "kinetic_energy_and_motion": "O 76%, P 24%; bends PO₄ groups"}, {"frequency_cm-1": 547, "symmetry": "Eu", "allowed_in": "infrared", "gruneisen_parameter": -0.09, "slope_cm-1_per_GPa": -0.9, "kinetic_energy_and_motion": "O 69%, P 30%; bends PO₄ groups"}, {"frequency_cm-1": 564, "symmetry": "Eg", "allowed_in": "Raman", "gruneisen_parameter": -0.09, "slope_cm-1_per_GPa": -0.9, "kinetic_energy_and_motion": "O 75%, P 24%; bends PO₄ groups"}, {"frequency_cm-1": 941, "symmetry": "A2u", "allowed_in": "infrared", "gruneisen_parameter": 0.13, "slope_cm-1_per_GPa": 2.1, "kinetic_energy_and_motion": "O 99%; stretches P–O symmetrically"}, {"frequency_cm-1": 948, "symmetry": "A1g", "allowed_in": "Raman", "gruneisen_parameter": 0.16, "slope_cm-1_per_GPa": 2.6, "kinetic_energy_and_motion": "O 98%; stretches P–O symmetrically"}, {"frequency_cm-1": 977, "symmetry": "Eg", "allowed_in": "Raman", "gruneisen_parameter": 0.28, "slope_cm-1_per_GPa": 4.9, "kinetic_energy_and_motion": "O 60%, P 40%; stretches P–O antisymmetrically"}, {"frequency_cm-1": 995, "symmetry": "Eu", "allowed_in": "infrared", "gruneisen_parameter": 0.34, "slope_cm-1_per_GPa": 6.0, "kinetic_energy_and_motion": "O 60%, P 40%; stretches P–O antisymmetrically"}, {"frequency_cm-1": 1018, "symmetry": "A1g", "allowed_in": "Raman", "gruneisen_parameter": 0.19, "slope_cm-1_per_GPa": 3.4, "kinetic_energy_and_motion": "O 60%, P 40%; stretches P–O antisymmetrically"}, {"frequency_cm-1": 1037, "symmetry": "A2u", "allowed_in": "infrared", "gruneisen_parameter": 0.03, "slope_cm-1_per_GPa": 0.5, "kinetic_energy_and_motion": "O 59%, P 41%; stretches P–O antisymmetrically"}], "bulk_modulus_GPa": 56, "percent_change_of_axes_for_1_percent_of_volume": {"a": 0.03, "c": 0.95}}, "ground_state": {"method": "r²SCAN", "program": "dft", "energy_above_hull_meV_per_atom": 98, "magnetic_order": "none"}, "notes_on_the_results": {"notes": ["The line at 6 cm⁻¹ moves too unevenly on the two sides to have a single slope. Squeezing and stretching give Grüneisen parameters of 112.92 and −7.58. Any other figure for such a line is the mean of the two sides', and counts as no value.", "The lowest frequency is too near zero to tell whether the crystal would distort, since for such a vibration a real one under 20 cm⁻¹ can't be told from an imaginary one.", "In its harmonic spectrum, by frozen waves, a mode at Γ or on the zone's boundary is too soft, beside the calculation's noise, to be sure of its frequency or that it's real."]}, "run_times": {"this_property": ["r²SCAN relaxation in a fixed cell, 5 runs (16 atoms, 243 k-points): from 6 s (2 steps) to 17 s (5 steps) on 16 vCPUs (AMD EPYC), summing to 52 s.", "r²SCAN DFPT Γ-point phonons with their ground state, 4 runs (16 atoms): from 38 s (150 k-points) to 2.2 min (576 k-points) on 16 vCPUs (AMD EPYC), summing to 6.5 min.", "Together these used 2.0 vCPU-hours."]}}